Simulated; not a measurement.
{"formula": "Ta4CN3", "space_group": "Pm-3m", "property": "barrier to an atom's migration", "of": {"atom": "N", "mechanism": "vacancy", "path": "the easiest"}, "method": {"name": "a search for hops in the learned potential PET-MAD, which gave no path to be calculated in r²SCAN", "program": "UPET 0.3.1 and ASE 3.30", "known_error": "Nonmetals' vacancies in metals weren't tested against measurements, but plain r²SCAN missed 15 measured barriers of other vacancies by 0.12 eV on average."}, "notes": ["Within one search, any second potential only recalculates the energies, with no atom moved, and its figures aren't given here.", "The values leave out spin–orbit coupling."], "values": {"barrier_eV": null}, "structure": {"cell": {"a": 4.412}, "sites": [["Ta", "1a", 0, 0, 0], ["Ta", "3c", 0, 0.5, 0.5], ["C", "1b", 0.5, 0.5, 0.5], ["N", "3d", 0.5, 0, 0]], "relaxed_in": "r²SCAN", "starting_structure": "an ordered model of a disordered alloy, made by putting other elements into a structure from the Materials Project or the Crystallography Open Database and relaxing it with the learned potential PET-OMat"}, "ground_state": {"method": "r²SCAN", "program": "dft", "energy_above_hull_meV_per_atom": 284, "magnetic_order": "none"}, "notes_on_the_results": {"notes": ["No barrier is given, since the perfect crystal is unstable in the learned potential PET-MAD: relaxed from small random shifts, its atoms end up to 0.2 Å from their sites, and its energy falls by 54 meV per atom, which is too far for the search to follow hops between those sites. That rests on structures that the potential relaxed and DFT didn't."]}, "run_times": {"this_property": ["The learned potential PET-MAD, relaxations and nudged elastic bands for a vacancy's hops, unfinished (63 atoms): 23 s on 16 vCPUs (AMD EPYC)."]}}